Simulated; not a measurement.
{"formula": "BaTiO3", "space_group": "Pm-3m", "property": "relaxed structure and ground state", "method": {"name": "r²SCAN+D4", "program": "dft", "in_general": "The crystal is relaxed with density functional theory in a plane-wave PAW code, using r²SCAN+D4, with spin. That is r²SCAN, a meta-GGA functional, with the D4 correction for dispersion forces. DFT starts from a learned potential's guess (PET-MAD or PET-OMat) where that lies near the starting structure, and from the starting structure too where the guess goes far. A few collinear magnetic orders are tried wherever a moment survives, and the relaxation keeps the starting symmetry unless such an order lowers it. All this is at 0 K, for perfectly ordered crystals, without zero-point energy, spin–orbit coupling or a Hubbard U. D4 adds an attraction between pairs of atoms, whose strength goes by their elements, their numbers of neighbours and their estimated charges, and a term for triples. For many elements the pairs' strength can change abruptly with the number of neighbours, which put steps of up to 40 meV per atom in the energies of their measured crystals as we scaled the cells. Such steps turned up with Be, Na, Mg, K, Ca, Cr, Mn, Fe, Co, Ni, Rb, Sr, Tc, Ru, Pd, In, Sn, Cs, Ba, Eu, Re, Os, Tl and Pb, though seldom with some of them. Smaller ones, of up to about 7 meV per atom, also turned up with some of the other elements, most often Mo and W."}, "notes": ["The dispersion term of r²SCAN+D4 can change abruptly with an atom's number of neighbours. As we scaled measured crystals' cells, this put steps of up to 10 meV per atom in the energies of some with Ba. We didn't check this crystal or its elements' references for such a step. One could make its cell and energy wrong."], "structure": {"cell": {"a": 3.986}, "sites": [["Ba", "1a", 0, 0, 0], ["Ti", "1b", 0.5, 0.5, 0.5], ["O", "3c", 0, 0.5, 0.5]], "relaxed_in": "r²SCAN+D4", "starting_structure": "a calculated one from the Materials Project", "before_relaxation": {"space_group": "Pm-3m", "cell": {"a": 3.993}, "sites": [["Ba", "1a", 0, 0, 0], ["Ti", "1b", 0.5, 0.5, 0.5], ["O", "3c", 0, 0.5, 0.5]]}}, "values": {"volume_Å3_per_atom": 12.67, "density_g_per_cm3": 6.11, "formation_energy_eV_per_atom": -3.457, "band_gap_eV": 2.19, "least_direct_gap_eV": 2.29, "magnetic_order": "none"}, "measured": ["Measured at 298 K, in space group P4mm: a = 3.990 Å and c = 4.023 Å (Aimi et al., Journal of the Ceramic Society of Japan, 2020; COD 1559964). The relaxed volume is 1.1% smaller. The relaxed crystal is more symmetric than the measured one: its cell's shape differs by strains of up to 0.6%, and its atoms are displaced by up to 0.11 Å."], "notes_on_the_results": {"notes": ["Relaxed BaTiO₃: space group Pm-3m, 5 atoms in the primitive cell, 12.67 Å³ per atom, 6.11 g/cm³", "Neighbours: Ba has 12 O at 2.82 Å [BaO₁₂ cuboctahedron]. Ti has 6 O at 1.99 Å [TiO₆ octahedron]. O has 2 Ti at 1.99 Å (180° apart) and 4 Ba at 2.82 Å. The shortest Ba–Ti distance is 3.45 Å, Ba–Ba 3.99 Å and Ti–Ti 3.99 Å.", "Formation energy: −3.457 eV per atom, from bcc Ba (space group Im-3m), ω-Ti (space group P6/mmm; r²SCAN+D4 puts this form 18 meV per atom lower than hcp Ti) and O₂ molecules.", "Magnetism: no moments survive from a start with parallel spins.", "Band gap (r²SCAN+D4): 2.19 eV, indirect, from R to Γ. The least direct gap is 2.29 eV, at Γ."]}, "run_times": {"this_calculation": ["The learned potential PET-MAD, first guess at the structure, which DFT may not use (5 atoms): 10 s on 4 vCPUs (AMD EPYC).", "r²SCAN+D4 single point, 2 runs (5 atoms): 2 s (686 k-points) and 4 s (128 k-points, spin-polarised) on 4 vCPUs (AMD EPYC).", "r²SCAN+D4 relaxation (5 atoms, 128 k-points, 4 steps): 3 s on 4 vCPUs (AMD EPYC).", "r²SCAN+D4 single point with band energies, 2 runs (5 atoms, 128 k-points): 2 s (bands at 44 k-points) and 2 s (bands at 4 k-points) on 4 vCPUs (AMD EPYC).", "Together these used 92 vCPU-seconds."]}}